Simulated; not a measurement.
{"formula": "V2Se3", "space_group": "C2/c", "property": "band gap", "method": {"name": "HSE06, without phonons or spin–orbit coupling", "program": "dft", "known_error": "In our tests HSE06 and r²SCAN disagreed on which magnets are half-metals, as on Co₂MnSi and Co₂FeSi, and we have no test of one spin's gap against measurement."}, "notes": ["HSE06 exaggerates a metal's splitting of the spins, and can make a half-metal of one that really has no such gap, or no moments.", "The calculation keeps the crystal's symmetry, so it could miss a gap that needs orbitals or charges to order, or atoms to pair.", "The remaining notes are on the crystal's structure and ground state.", "Without a U, r²SCAN can turn an insulating sulfide or selenide with moments into a metal, as r²SCAN did GaV₄S₈ in our tests, though most such metals had no gap in HSE06 either.", "r²SCAN can give a metal moments that are too large, or that the real one lacks, and can choose the wrong order.", "r²SCAN's large moments on V made several metals' volumes over 5% too large in our tests."], "values": {"band_gap_eV": 0.0, "gap_of_one_spin_eV": 1.18}, "structure": {"cell": {"a": 6.45, "b": 10.7, "c": 11.821, "beta": 91.57}, "sites": [["V", "4a", 0, 0, 0], ["V", "4e", 0, 0.3386, 0.25], ["V", "8f", 0.0145, 0.3165, 0.9898], ["Se", "8f", 0.1572, 0.4948, 0.3862], ["Se", "8f", 0.165, 0.1687, 0.3788], ["Se", "8f", 0.1725, 0.1612, 0.8688]], "relaxed_in": "r²SCAN", "starting_structure": "a calculated one from the Open Quantum Materials Database"}, "ground_state": {"method": "r²SCAN", "program": "dft", "energy_above_hull_meV_per_atom": 23, "band_gap_eV": 0.0, "magnetic_order": "ferromagnetic"}, "notes_on_the_results": {"notes": ["The bands touch, cross or nearly do, so any gap is under 0.05 eV.", "The band edges aren't followed once the gap has closed, so how far the bands overlap or have crossed is unknown.", "It is a half-metal in HSE06: the minority spin has a gap of 1.18 eV, with the Fermi level about 0.2 eV above the gap's lower edge.", "In r²SCAN it is a half-metal too.", "The remaining notes are on the crystal's structure and ground state.", "The crystal's relaxation began in space group P-31c with 20 atoms in the primitive cell, and didn't keep that symmetry.", "Another structure of this formula, one built by analogy in space group P-1, lies 18 meV per atom below the crystal."]}, "run_times": {"this_property": ["HSE06 single point with band energies, 2 runs (20 atoms, 42 k-points, bands at 13 k-points, spin-polarised): 4.3 to 6.0 min each on 32 vCPUs (Intel Xeon).", "PBEsol+U single point, 6 runs (20 atoms, 12 k-points, spin-polarised): 42 to 82 s each on 4 vCPUs (Intel Xeon), summing to 5.7 min.", "PBEsol+U search for the lowest filling of the orbitals (20 atoms, 12 k-points, spin-polarised, light settings): 9.0 min on 16 vCPUs (Intel Xeon).", "Together these used 8.3 vCPU-hours."]}}